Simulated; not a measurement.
{"formula": "RaLuSi4N7", "space_group": "P6_3mc", "property": "relaxed structure and formation energy", "method": {"name": "r²SCAN", "program": "dft", "known_error": "On compounds other than oxides and halides in our tests, it missed measured formation enthalpies by 0.06 eV per atom and volumes by 1.6% on average."}, "notes": ["A learned potential took the relaxation's first steps, and DFT finished it. No distortion of lower symmetry was looked for, except any that an order of spins or orbitals brings, so the crystal may be unstable against one.", "The values with spin–orbit coupling rest on a further run, with no atom moved. All the others leave it out.", "The hull is built from a list of measured and predicted phases of these elements, in the same method. Most of those were relaxed by a learned potential and then loosely by DFT, which in a few left the potential's cell as it was.", "A label such as Si1 counts that element's sites, in the structure's order.", "The formation energy is relative to bcc Ra, hcp Lu (ferromagnetic in r²SCAN, unlike the real metal; the moments lower that metal by about 25 meV per Lu atom), diamond Si and N₂ molecules.", "Our list of phases has no other structure of this formula, so none was compared.", "Nearly all the compounds of Ra from which the hull is built are copies of like elements' compounds, so a missing competing phase is likelier than usual.", "Radium has no stable isotope, so this crystal is radioactive.", "The gap in r²SCAN is typically 20 to 30% too narrow, by our tests."], "structure": {"cell": {"a": 6.047, "c": 9.846}, "sites": [["Ra", "2b", "1/3", "2/3", 0], ["Lu", "2b", "1/3", "2/3", 0.3743], ["Si", "2a", 0, 0, 0.4522], ["Si", "6c", 0.1744, 0.8256, 0.6844], ["N", "2a", 0, 0, 0.2606], ["N", "6c", 0.1537, 0.8463, 0.5112], ["N", "6c", 0.4885, 0.5115, 0.7382]], "relaxed_in": "r²SCAN", "before_relaxation": {"source": "a guess, made by putting other elements into another crystal's structure, with its cell estimated from like compounds, by learned potentials and a fit to DFT's volumes", "space_group": "P6_3mc", "cell": {"a": 6.066, "c": 9.85}, "sites": [["Ra", "2b", "1/3", "2/3", 0], ["Lu", "2b", "1/3", "2/3", 0.375], ["Si", "2a", 0, 0, 0.4501], ["Si", "6c", 0.1741, 0.8259, 0.6841], ["N", "2a", 0, 0, 0.2595], ["N", "6c", 0.1532, 0.8468, 0.5107], ["N", "6c", 0.4883, 0.5117, 0.7377]]}}, "values": {"formation_energy_eV_per_atom": -1.44, "energy_above_hull_meV_per_atom": 0, "cohesive_energy_eV_per_atom": 5.9, "band_gap_eV": 3.53, "gap_is_direct": false, "least_direct_gap_eV": 3.71, "density_g_per_cm3": 6.51, "volume_Å3_per_atom": 11.99, "magnetic_order": "none", "formation_energy_with_spin_orbit_eV_per_atom": -1.439, "band_gap_with_spin_orbit_eV": 3.53, "least_direct_gap_with_spin_orbit_eV": 3.71, "dimensions_of_bonding": 3, "is_polar": true, "nearest_neighbours_Å": {"Si–N": 1.71, "Lu–N": 2.3, "Ra–N": 3.0}, "neighbours": {"Ra": "12 N (3 at 3.00, 6 at 3.03 and 3 at 3.05 Å) [RaN₁₂ anticuboctahedron]", "Lu": "6 N (3 at 2.30 and 3 at 2.31 Å) [LuN₆ octahedron]", "Si1": "4 N (3 at 1.71 and 1 at 1.89 Å) [SiN₄ tetrahedron, uneven bonds]", "Si2": "4 N (1 at 1.72, 2 at 1.73 and 1 at 1.97 Å) [SiN₄ tetrahedron, uneven bonds, angles 105 to 111°]", "N1": "4 Si (1 at 1.89 and 3 at 1.97 Å)", "N2 and N3": "2 Si at 1.71 to 1.73 Å (113 to 117° apart), 1 Lu at 2.30 to 2.31 Å and 2 Ra at 3.00 to 3.05 Å"}, "shortest_distances_of_other_pairs_Å": {"Si–Si": 2.88, "Lu–Si": 3.48, "Ra–Si": 3.52, "Ra–Lu": 3.69}, "lowest_mixture_of_other_formulas": [{"formula": "RaSi7N10", "space_group": "Pc", "share_of_atoms": 0.692, "formation_energy_eV_per_atom": -1.335, "structure_is_by_analogy": true}, {"formula": "LuN", "space_group": "Fm-3m", "share_of_atoms": 0.154, "formation_energy_eV_per_atom": -2.068, "structure_is_from": "the Materials Project"}, {"formula": "RaSiN2", "space_group": "Cmce", "share_of_atoms": 0.154, "formation_energy_eV_per_atom": -1.263, "structure_is_by_analogy": true}], "energy_above_that_mixture_meV_per_atom": -3}, "notes_on_the_results": {"notes": ["Through its 12 N, Ra shares faces with 4 Lu, edges with 12 Si, and corners with 12 Ra. Through its 6 N, Lu shares faces with 4 Ra, and corners with 12 Si. Through its 4 N, each Si shares edges with 3 Ra, and corners with 3 Lu and 6 Si (Si–N–Si 106 to 117°).", "The relaxed crystal is itself among the listed phases, one built by analogy with a form of BaYSi₄N₇.", "No moments survive from a start with parallel spins.", "The band gap is indirect, from M to Γ. The least direct gap lies at Γ."]}, "run_times": {"relaxation_and_ground_state": ["The learned potential PET-MAD, first guess at the structure, which DFT may not use (26 atoms): 9 s on 4 vCPUs (AMD EPYC).", "r²SCAN single point, 3 runs (26 atoms): from 28 s (32 k-points) to 1.7 min (48 k-points, spin-polarised) on 4 vCPUs (Intel Xeon), summing to 3.2 min.", "r²SCAN relaxation (26 atoms, 48 k-points, 7 steps): 19 s on 16 vCPUs (AMD EPYC).", "r²SCAN single point with band energies (26 atoms, 48 k-points, bands at 48 k-points): 11 s on 16 vCPUs (AMD EPYC).", "r²SCAN single point with band energies (26 atoms, 48 k-points, bands at 18 k-points): 68 s on 4 vCPUs (Intel Xeon).", "r²SCAN+SOC single point with band energies (26 atoms, 32 k-points, bands at 10 k-points): 87 s on 16 vCPUs (AMD EPYC).", "Together these used 49 vCPU-minutes."]}}